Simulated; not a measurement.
{"formula": "La3MgAlS7", "space_group": "P6_3", "property": "point defect", "of": {"defect": "F on S's site", "site": ["S", "6c", 0.1031, 0.5833, 0.2743]}, "method": {"name": "r²SCAN supercell at one k-point, searched from several starting structures in PBEsol, corrected for its size, and set against HSE06's band edges", "program": "VASP 6.6.1, with our DFT code for the band edges and the permittivity, and pydefect 0.10.1 for the correction"}, "notes": ["The remaining notes are on the crystal's structure and ground state.", "The gap in r²SCAN is typically 20 to 30% too narrow, by our tests."], "caution": "Some of these results are doubtful; see the notes after them.", "values": {"host_band_gap_eV": 3.37, "stable_charges": [1, -1], "further_charges_may_be_stable": true, "transition_levels": [{"charges": "+1/-1", "above_valence_band_eV": 3.02, "below_conduction_band_eV": 0.35}], "formation_energy_with_fermi_level_at_valence_band_top_eV": {"+1": -1.48, "-1": 4.57}, "formation_energy_with_fermi_level_in_mid_gap_eV": 0.21, "growth_for_these_energies": {"favours_the_defect": "most", "chemical_potentials_from_elements_at_0_K_eV": {"F": -5.28, "S": -2.41}, "in_equilibrium_with": ["elemental Al", "solid MgS from the Materials Project", "solid LaSF from the Materials Project"]}}, "structure": {"cell": {"a": 10.251, "c": 6.116}, "sites": [["La", "6c", 0.1396, 0.376, 0], ["Mg", "2a", 0, 0, 0.2909], ["Al", "2b", "1/3", "2/3", 0.4201], ["S", "2b", "1/3", "2/3", 0.7834], ["S", "6c", 0.0886, 0.234, 0.5473], ["S", "6c", 0.1031, 0.5833, 0.2743]], "relaxed_in": "r²SCAN", "starting_structure": "a calculated one from the Materials Project"}, "ground_state": {"method": "r²SCAN", "program": "our DFT code", "energy_above_hull_meV_per_atom": 0, "magnetic_order": "none"}, "notes_on_the_results": {"notes": ["Charges from +1 to −1 were calculated, in a supercell of 48 atoms whose images lie 10.3 Å apart. There, at one mean-value k-point, away from Γ, VASP relaxed 13 defect structures with PBEsol, and then, with r²SCAN, the best at each charge that the defect held. A relaxation stops, often at its first step in the second functional, once it is predicted to gain under 4 meV more in the first or 8 meV in the second, and that gain is counted. One that runs out of steps may have up to 50 meV left. The size correction (after Kumagai and Oba) uses a static permittivity of 15.4 to 20.0 by axis. Of three sites it is on the one that is lowest at a charge of +1, by 0.29 and 0.33 eV in PBEsol. Its other charges were started only there, and on another site its levels may differ.", "Aligned by the mean electrostatic potential, HSE06's valence-band top lies 0.37 eV below r²SCAN's, and its conduction-band bottom 0.20 eV above r²SCAN's, whose gap is 2.80 eV with the supercell's settings. Unless it is said below, a deep level stays put while those edges move, so its depth changes by that edge's shift.", "The level (+1/−1) takes more than one electron at once, but there the charge 0 lies 0.01 eV higher with its electron self-trapped (and its self-interaction taken out), so near that a negative U isn't shown.", "At a charge of +1, it has 1 Al at 1.79 Å and 2 La at 2.79 to 2.86 Å, where S had 1 Al at 2.25 Å and 3 La at 2.87 to 3.05 Å (of which 1 La is now 3.77 Å away), and lies 0.6 Å off the site. At a charge of −1, it has 2 La at 2.29 to 2.34 Å, where S had 1 Al at 2.25 Å and 3 La at 2.87 to 3.05 Å (of which 2 La are now 3.51 to 4.70 Å away and 1 Al is now 3.46 Å away), and lies 1.9 Å off the site.", "The following capture's numbers are only for information, and aren't settled, since one of its two states is never stable. At a charge of 0 the defect can capture a hole from the valence-band top, which frees 3.03 eV. The atoms then move, by 3.8 amu^½ Å in mass-weighted distance, and give 0.43 eV to phonons, so the emission peaks at 2.61 eV. Of that relaxation, 0.18 eV is the correction for the cell's size, mostly for the ions' polarisation beyond it. The motion and its forces are only those within the cell. By the forces that set off that motion, the phonons' mean energy is 25 meV, and so the Huang–Rhys factor is 17. That makes the band 0.24 eV wide at half its height in the cold, and 0.36 eV at 300 K. The two states' parabolas cross 4.0 eV up, which is the classical barrier to capture without light. Any error in HSE06's gap passes into these energies. This capture is at the level (+1/0), 3.03 eV above the valence-band top and 0.34 eV below the conduction-band bottom. That isn't among the levels above, since the state at a charge of 0 misses being stable by 0.01 eV where it comes nearest. In that state the electron traps itself. It is shared by two La, which close from 4.57 to 4.21 Å and hold 52% and 24% of its orbital.", "Much of the conduction-band bottom lies on La, whose 4f levels r²SCAN misplaces, so the defect's levels are less sure than usual.", "With the Fermi level at the valence-band top, the formation energy is 1.55 eV at a charge of 0. By these runs that charge is never stable.", "F₂ is taken as no richer than at 1000 K and 1 bar, and all else is at 0 K. With the Fermi level less than 1.48 eV above the valence-band top its energy is below zero, so it would form until it had pushed the Fermi level back.", "Only the nearest neighbours are listed, so longer bonds may be left out. HSE06 often makes so wide a gap too narrow, by a few tenths of an eV or, in the widest, by over 2 eV, so levels may lie further from one edge or both than is given, and one just inside the true gap may be missed. The edges' error also passes into the formation energies of charged states, and of those with a shallow or localised carrier."], "on_the_method": {"known_error": "Twenty donors' levels were 0.15 eV from measured ones on average, but the seven deeper than 0.1 eV were 0.4 off and the worst 1.4; formation energies were 0.5 eV off for Schottky and Frenkel pairs, nearly all in halides, and a like calculation of neutral oxygen vacancies was 0.8 eV off."}}, "run_times": {"this_property": ["Our DFT code, r²SCAN single point (24 atoms, 36 k-points): 25 s on 4 vCPUs (Intel Xeon).", "Our DFT code, HSE06 single point with band energies (24 atoms, 36 k-points, bands at 1 k-point): 2.5 min on 32 vCPUs (Intel Xeon).", "Our DFT code, r²SCAN single point with band energies (24 atoms, 45 k-points, bands at 4 k-points): 27 s on 4 vCPUs (Intel Xeon).", "Our DFT code, r²SCAN DFPT Γ-point phonons, permittivity and Born charges with their ground state (24 atoms, 36 k-points, further k-points of its own for the field's response): 2.2 min on 16 vCPUs (AMD EPYC).", "pydefect, finite-size charge corrections, 19 runs: 1 to 3 s each on 4 vCPUs, summing to 36 s.", "Its runs, timed or not, include those on the perfect crystal, and any on an element, but not those behind its hull of competing phases."]}}